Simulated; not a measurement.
{"formula": "PrPdAl", "space_group": "P-62m", "property": "optical response and colour of a metal", "method": {"name": "r²SCAN", "program": "our DFT code", "known_error": "In our tests on 21 metals, its reflectance near 633 nm missed the measured one by 4 percentage points in the median, but by 19 to 28 in copper, TiN and AuAl₂, and in an earlier test by 38 in VN."}, "notes": ["The spectrum is that of independent particles, without local fields or spin–orbit coupling. The free electrons' damping isn't calculated, but taken as 0.1 eV. The transitions between bands are smeared by 0.1 eV, and their lifetimes, which would smooth peaks and dips, are left out.", "A reflectance is a flat surface's at normal incidence, and the colour is that of its mirror reflection in daylight. They and ε are means over polarisations. The film is free-standing and has that mean ε, and the sunlight is AM1.5G. The sphere is far smaller than the wavelength, and a value for a range is a mean over photon energy. The dip is the lowest clear local minimum from 390 to 750 nm, and its place is only rough.", "The 4f electrons of Pr are held in the core, so every transition from or to them is missing.", "The lowest plasmon is taken as the first energy at which ε₁ rises through zero with an ε₂ under 2, or under 5 if that zero is sharp. The strongest peak of energy loss can lie far higher. Over 8 eV ε₁ often grazes zero, so the plasmon can be many eV wide, and another zero could have counted. Its energy hasn't been tested against measurement.", "The remaining notes are on the crystal's structure and ground state.", "A real form can lie above another if it is made at high pressure or temperature. DFT can also misrank two forms, as r²SCAN puts rutile above anatase, and hcp Co above bcc.", "Pr is calculated as trivalent, with its 4f electrons held in the core, so their moment and levels are left out. Its PAW file is pslibrary's, regenerated with an added f projector that was set by agreement with VASP."], "caution": "The crystal's structure or ground state is in some doubt; see the notes after the results.", "structure": {"cell": {"a": 7.249, "c": 4.252}, "sites": [["Pr", "3f", 0.421, 0, 0], ["Pd", "1a", 0, 0, 0], ["Pd", "2d", "1/3", "2/3", 0.5], ["Al", "3g", 0.775, 0, 0.5]], "relaxed_in": "r²SCAN", "starting_structure": "a calculated one from the Materials Project"}, "values": {"unscreened_plasma_energy_of_free_electrons_eV": 3.27, "least_unscreened_plasma_energy_over_polarisations_eV": 2.63, "polarisation_of_plasmon_and_onset": "along c", "lowest_plasmon_eV": 13.34, "interband_onset_eV": null, "reflectance_percent": {"450 nm": 46, "550 nm": 52, "633 nm": 53, "650 nm": 54}, "permittivity_at_633_nm": {"ε1": -0.78, "ε2": 18}, "dip_in_reflectance": {"wavelength_nm": 410, "reflectance_percent": 46}, "interband_ε2": {"0.5 eV": 70, "0.75 eV": 55, "1 eV": 38, "1.25 eV": 33, "1.5 eV": 15, "2 eV": 18, "3 eV": 12, "5 eV": 8.5}, "plasmonic_quality_−ε1/ε2_at_633_nm": 0.04, "colour_CIELAB": {"L*": 77, "a*": -2, "b*": 4, "C*": 5}, "sunlight_absorbed_by_an_opaque_piece_percent": 42, "daylight_through_a_10_nm_film_percent": 26, "width_of_hyperbolic_range_eV": 0.0, "absorption_of_a_small_sphere_in_water_um2_per_um3": {"400 to 700 nm": 17, "700 to 1350 nm": 6.3}, "mean_interband_ε2_from_800_to_2500_nm": 41}, "ground_state": {"method": "r²SCAN", "program": "our DFT code", "energy_above_hull_meV_per_atom": 8, "magnetic_order_without_4f_moments": "none"}, "notes_on_the_results": {"notes": ["The free electrons' plasma energy is 3.27 eV (2.6 across c and 4.3 along c). The plasmon is given for light polarised along c, where the crystal conducts best. That polarisation's ε₁ first rises through zero at 1.55 eV, but with an ε₂ of 10 that is too damped to count as a plasmon. The lowest zero that is sharp, or has little loss, is the plasmon at 13.34 eV.", "For light polarised along c, the ε₂ of the transitions between bands is already over 1 at 0.3 eV, the lowest energy that is looked at, so no onset is given. A clear window, in which it stays under 1 just above the plasmon, is looked for only where the plasmon lies under 5 eV.", "At 633 nm, by axis, ε is −1.9 + 17i across c and 1.5 + 22i along c.", "Between 0.5 and 5 eV, a small sphere of it in water absorbs with its most prominent peak at 1.56 eV, where its cross-section for each volume is 11 μm² per μm³ and ε is 0.39 + 10i for the polarisation that absorbs most. By 5 eV that cross-section has risen further, to 61. The sphere's plasmon needs ε₁ near −3.5 and a small ε₂.", "From 2.70 eV to 3.59 eV, ε₁ is negative for one polarisation and positive for another, and that is the widest of several such stretches. But to count as hyperbolic it has to be larger in size than ε₂ in both, and no such range is 0.05 eV wide. Within that stretch it comes nearest at 3.48 eV, where ε is −2.5 + 12i across c and 3.0 + 14i along c.", "The remaining notes are on the crystal's structure and ground state.", "The crystal lies 8 meV per atom above another structure of this formula, one built by analogy with a form of PrPtAl, in space group Pnma."]}, "run_times": {"this_property": ["Our DFT code, r²SCAN single point with independent-particle optics (9 atoms, 360 k-points, 86 empty bands): 14 min on 4 vCPUs (AMD EPYC)."]}}